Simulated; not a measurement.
{"formula": "Ta4CN3", "space_group": "Pm-3m", "property": "pair of antisites", "of": {"defect": "C and N on each other's sites", "charge": 0}, "method": {"name": "r²SCAN supercell, relaxed in a fixed cell", "program": "dft", "known_error": "It wasn't checked against measurement; in seven tests a larger cell changed it by up to 0.34 eV, and may change it by more where the two atoms aren't neighbours or leave their sites."}, "notes": ["The values leave out spin–orbit coupling."], "structure": {"cell": {"a": 4.412}, "sites": [["Ta", "1a", 0, 0, 0], ["Ta", "3c", 0, 0.5, 0.5], ["C", "1b", 0.5, 0.5, 0.5], ["N", "3d", 0.5, 0, 0]], "relaxed_in": "r²SCAN", "starting_structure": "an ordered model of a disordered alloy, made by putting other elements into a structure from the Materials Project or the Crystallography Open Database and relaxing it with the learned potential PET-OMat"}, "values": {"energy_to_exchange_two_nearby_atoms_eV": null}, "ground_state": {"method": "r²SCAN", "program": "dft", "energy_above_hull_meV_per_atom": 284, "magnetic_order": "none"}, "notes_on_the_results": {"notes": ["Its energy isn't settled. The crystal itself has a lower form, into which the defect lets it relax. With both atoms back on their own sites, the supercell of 72 atoms relaxes to 42 meV per atom under the crystal, or 3.04 eV in all. There Ta has moved furthest, by 0.28 Å, and to within 0.1 Å the space group is R3m. The electrons or holes that it frees crowd the bands of so small a supercell, which can make its energy far too high. In a supercell of 72 atoms that repeats every 9.9 Å, the calculation gave −0.07 eV for the exchange of C–N (3.12 Å). The swap is set against the supercell relaxed without it, which lies 3.04 eV under the undistorted crystal. A lone swap's energy in this crystal may be very different, so nothing here counts as a value. A learned potential (PET-OMat) finds the crystal itself ready to distort, as DFT does, so DFT started from the undistorted crystal. Other minima weren't looked for, and one may be lower."]}, "run_times": {"this_property": ["The learned potential PET-OMat, relaxations of a supercell with an antisite pair (72 atoms, 1 defect position): 34 s on 16 vCPUs (AMD EPYC).", "r²SCAN relaxation in a fixed cell, 2 runs (72 atoms, 3×3×3 k-mesh): 2.4 min (10 steps) and 6.6 min (11 steps) on 16 vCPUs.", "r²SCAN single point, 4 runs (72 atoms): from 1.7 min (3×3×3 k-mesh, spin-polarised) to 4.8 min (162 k-points) on 16 vCPUs (AMD EPYC), summing to 12 min.", "r²SCAN single point, 2 runs (8 atoms): 8 s (1,458 k-points) and 15 s (243 k-points) on 4 vCPUs (AMD EPYC).", "Together these used 5.8 vCPU-hours.", "Its runs, timed or not, include those on the perfect crystal."]}}